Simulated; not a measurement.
{"formula": "SnGeSiO6", "space_group": "P312", "property": "band gap under pressure", "method": {"name": "r²SCAN, from cells of slightly less and more volume with the shape and atoms relaxed, at 0 K", "program": "dft", "known_error": "In our tests of r²SCAN on nine mostly stiff crystals without moments, the gap's dE/d ln V was on average 1.0 eV from the measured one and its dE/dP 7 meV per GPa, though a soft crystal's error per GPa can be many times that."}, "notes": ["The slopes leave out spin–orbit coupling, which can change them.", "The remaining notes are on the crystal's structure and ground state.", "The gap in r²SCAN is typically 20 to 30% too narrow, by our tests."], "structure": {"cell": {"a": 4.762, "c": 4.398}, "sites": [["Sn", "1a", 0, 0, 0], ["Ge", "1d", "1/3", "2/3", 0.5], ["Si", "1f", "2/3", "1/3", 0.5], ["O", "6l", 0.3647, 0.0139, 0.7259]], "relaxed_in": "r²SCAN", "starting_structure": "a calculated one from the Alexandria database"}, "values": {"gap_slope_with_pressure_meV_per_GPa": 58.7, "gap_slope_with_log_volume_eV": -14.4, "least_direct_gap_slope_with_log_volume_eV": -14.0, "hydrostatic_bulk_modulus_GPa": 245}, "ground_state": {"method": "r²SCAN", "program": "dft", "energy_above_hull_meV_per_atom": 63, "band_gap_eV": 3.07, "band_gap_with_spin_orbit_eV": 3.07, "magnetic_order": "none"}, "notes_on_the_results": {"notes": ["With 2% less and more volume (steps of 0.02 in ln V), and the shape and atoms relaxed, the pressure changes by +5.13 and −4.68 GPa, which is a bulk modulus of 245 GPa. Each 1% of volume changes a by 0.28% and c by 0.44%.", "The r²SCAN gap changes by +290 meV when squeezed and by −286 meV when stretched, so dE/d ln V is −14.39 eV and dE/dP is 58.7 meV per GPa.", "The least direct gap changes by +281 meV when squeezed and by −277 meV when stretched, so its dE/d ln V is −13.95 eV and its dE/dP is 56.9 meV per GPa."]}, "run_times": {"this_property": ["r²SCAN relaxation in a fixed cell, 5 runs (9 atoms, 576 k-points): from 5 s (1 step) to 12 s (4 steps) on 16 vCPUs, summing to 39 s.", "r²SCAN single point with band energies, 3 runs (9 atoms, bands at 48 k-points): from 11 s (150 k-points) to 11 s (5×5×5 k-mesh) on 4 vCPUs (Intel Xeon), summing to 33 s.", "Together these used 13 vCPU-minutes."]}}